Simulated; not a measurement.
{"formula": "Ga2CrPuO8", "space_group": "Cmmm", "property": "orbital make-up of the electronic states", "method": {"name": "r²SCAN+U (U = 1 eV on Cr and 1 eV on Pu), with Löwdin's projections of the states", "program": "dft", "known_error": "We haven't tested it with a U on an f shell, and without a U another choice of orbitals often changes a share by 10 to 60% of itself, and typically moves a centre by 0.1 eV, or by 0.3 for an early metal's d and 0.7 for a metal's p."}, "notes": ["The DFT code projects the states on free atoms' orbitals, made orthogonal by Löwdin's method, and our own script averages over energy, so counts and shares are approximate.", "A shell's centre is the mean energy of the middle 80% of its filled states, over all its element's atoms, and its marks are the means around their 10% and 90% points. Its count includes its share of the bonds, so a formally empty shell has one too.", "What a shell has below the lowest energy that is counted, as in the 2s bands of N, O and F, is left out, so its count can be short.", "Energies are from the valence-band top, and states are counted down to −12 eV, or −17 for Ga 4s. A shell may have gaps between its marks, so its centre is a mean and needn't be a level. Weight in a distant band can pull a mark far out, and the centre too.", "The U lowers the filled states of the shell that it acts on and raises the empty ones, so these figures depend on its size.", "In reality the 5f states of Pu are much changed by spin–orbit coupling and by correlation, which are left out, so their figures are only a rough guide.", "The shares of the highest filled and the lowest empty state are means over any states that are degenerate with them. Those within 0.3 eV can differ, since a flatter band nearby can outweigh that state.", "The rest of the states lies in shells that aren't named, such as most elements' outer s, or in no orbital, as between the atoms. Most metals' empty p shells aren't projected on, so their neighbours' counts and shares take in part of that weight.", "The d shell of Pu is wide enough to take in part of the neighbours' states, so its weight in the filled states can be too high.", "The remaining notes are on the crystal's structure and ground state.", "In our tests on oxides, the gap in r²SCAN with a U missed measured ones by 0.5 eV on average, and was about as often too wide as too narrow.", "r²SCAN+U can choose the wrong magnetic order, or give one to a crystal that really has none."], "caution": "The crystal's structure or ground state is in some doubt; see the notes after the results.", "structure": {"cell": {"a": 6.438, "b": 6.553, "c": 6.143}, "sites": [["Ga", "4k", 0, 0, 0.236], ["Cr", "2b", 0.5, 0, 0], ["Pu", "2c", 0.5, 0, 0.5], ["O", "4g", 0.2068, 0, 0], ["O", "4h", 0.1841, 0, 0.5], ["O", "8n", 0, 0.3038, 0.2337]], "relaxed_in": "r²SCAN+U (U = 1 eV on Cr and 1 eV on Pu)", "starting_structure": "a calculated one from the Alexandria database"}, "values": {"filled_shells": {"Ga 4s": {"electrons_per_atom": 0.5, "centre_eV": -6.54, "lower_mark_eV": -9.7, "upper_mark_eV": -3.5}, "Ga 4p": {"electrons_per_atom": 0.7, "centre_eV": -4.48, "lower_mark_eV": -5.9, "upper_mark_eV": -2.1}, "Cr 3d": {"electrons_per_atom": 3.9, "centre_eV": -3.27, "lower_mark_eV": -5.7, "upper_mark_eV": -0.7}, "Pu 6d": {"electrons_per_atom": 1.5, "centre_eV": -4.42, "lower_mark_eV": -6.5, "upper_mark_eV": -2.3}, "Pu 5f": {"electrons_per_atom": 4.7, "centre_eV": -2.21, "lower_mark_eV": -4.4, "upper_mark_eV": -0.8}, "O 2p": {"electrons_per_atom": 4.7, "centre_eV": -3.23, "lower_mark_eV": -5.9, "upper_mark_eV": -1.3}}, "shares_within_0.3_eV_of_the_valence_band_top_percent": {"O 2p": 55, "Cr 3d": 38, "Pu 5f": 2, "Ga 4p": 1, "Pu 6d": 1, "the rest": 3}, "shares_within_0.3_eV_of_the_conduction_band_bottom_percent": {"Cr 3d": 39, "O 2p": 34, "Pu 5f": 22, "Ga 4p": 1, "the rest": 3}, "shares_of_the_highest_filled_state_percent": {"O 2p": 59, "Cr 3d": 34, "Pu 5f": 2, "Ga 4p": 1, "the rest": 4}, "shares_of_the_lowest_empty_state_percent": {"Cr 3d": 43, "Pu 5f": 26, "O 2p": 25, "Ga 4p": 3, "the rest": 4}, "other_spins_edge_below_the_valence_band_top_eV": 0.66, "other_spins_edge_above_the_conduction_band_bottom_eV": 1.39, "top_and_bottom_have_opposite_spins": false}, "ground_state": {"method": "r²SCAN+U", "program": "dft", "energy_above_hull_meV_per_atom": 137, "magnetic_order": "ferromagnetic", "kind_of_order_is_decided_in_this_method": false}, "notes_on_the_results": {"notes": ["The remaining notes are on the crystal's structure and ground state.", "The ground state's moments on plutonium are the spins alone, without the orbital moments that spin–orbit coupling brings. The real moments on plutonium, and their order, may be quite different, or they may vanish.", "The magnetic order is undecided, since the lowest states are too close to rank with confidence.", "The gap depends on the order: in r²SCAN+U and on the same k-points, another state, with opposed spins and no net moment, has a gap that is 0.45 eV wider.", "The electrons with a U may settle in several states, and this is the lowest that a search found in this cell."]}, "run_times": {"this_property": ["r²SCAN+U single point with density of states (12 atoms, 245 k-points, 1,296-point k-mesh for the density of states, spin-polarised): 60 s on 16 vCPUs (Intel Xeon)."]}}